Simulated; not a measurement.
{"formula": "Cu3PSe4", "space_group": "Pmn2_1", "property": "point defect", "of": {"defect": "interstitial Cu"}, "method": {"name": "r²SCAN supercell at one k-point, searched from several starting structures in PBEsol, corrected for its size, and set against HSE06's band edges", "program": "VASP 6.6.1, with our DFT code for the band edges and the permittivity, and pydefect 0.10.1 for the correction", "known_error": "This sort of defect wasn't checked systematically, but donors' levels deeper than 0.1 eV were 0.4 eV from measured ones on average, and anion vacancies' 0.6 eV; formation energies were 0.5 eV off for Schottky and Frenkel pairs, nearly all in halides, and a like calculation of neutral oxygen vacancies was 0.8 eV off."}, "notes": ["Charges from +3 to −1 were calculated, in a supercell of 64 atoms whose images lie 12.0 Å apart. There, at one mean-value k-point, away from Γ, VASP relaxed nine defect structures with PBEsol, and then, with r²SCAN, the best at each charge that the defect held. A relaxation stops, often at its first step in the second functional, once it is predicted to gain under 4 meV more in the first or 8 meV in the second, and that gain is counted. One that runs out of steps may have up to 50 meV left. The size correction (after Kumagai and Oba) uses a static permittivity of 12.3 to 13.1 by axis, from our DFT code's perturbation theory with r²SCAN. That functional gives this crystal a direct gap of only 0.34 eV, so the permittivity is a rough one, from a coarse k-mesh that avoids the points of high symmetry.", "Only its likeliest places were calculated, so a lower one may have been missed. Only the nearest neighbours are listed, so longer bonds may be left out.", "The remaining notes are on the crystal's structure and ground state.", "r²SCAN puts Cu's and Ag's filled d levels too high, so such a compound's gap is typically 0.6 to 1.1 eV too narrow, and can close."], "caution": "Some of these results are doubtful; see the notes after them.", "structure": {"cell": {"a": 7.675, "b": 6.668, "c": 6.377}, "sites": [["Cu", "2a", 0, 0.1539, 0], ["Cu", "4b", 0.2465, 0.3242, 0.4897], ["P", "2a", 0, 0.8275, 0.4989], ["Se", "2a", 0, 0.1453, 0.623], ["Se", "2a", 0, 0.8214, 0.1423], ["Se", "4b", 0.2427, 0.6639, 0.6168]], "relaxed_in": "r²SCAN", "starting_structure": "a measured one from the Crystallography Open Database"}, "values": {"host_band_gap_eV": 1.06, "stable_charges": [1, -1], "further_charges_may_be_stable": true, "transition_levels": [{"charges": "+1/-1", "above_valence_band_eV": 0.81, "below_conduction_band_eV": 0.25}], "formation_energy_with_fermi_level_at_valence_band_top_eV": {"+1": 0.76, "-1": 2.38}, "formation_energy_with_fermi_level_in_mid_gap_eV": 1.29, "growth_for_these_energies": {"favours_the_defect": "most", "chemical_potentials_from_elements_at_0_K_eV": {"Cu": -0.15}, "in_equilibrium_with": ["solid CuSe from our own calculations", "solid CuP₂ from the Materials Project"]}, "opposite_growth": {"chemical_potentials_from_elements_at_0_K_eV": {"Cu": -0.41}, "in_equilibrium_with": ["solid Cu₂PSe₄ from OQMD"], "adds_to_formation_energy_eV": 0.26}}, "ground_state": {"method": "r²SCAN", "program": "our DFT code", "energy_above_hull_meV_per_atom": 0, "magnetic_order": "none"}, "notes_on_the_results": {"notes": ["Aligned by the mean electrostatic potential, HSE06's valence-band top lies 0.53 eV below r²SCAN's, and its conduction-band bottom 0.20 eV above r²SCAN's, whose gap is 0.34 eV with the supercell's settings. Unless it is said below, a deep level stays put while those edges move, so its depth changes by that edge's shift.", "The level (+1/−1) is where those two charges cross, but the charge 0 may be stable between them, since not every starting structure settled in the search for a distortion that traps its electron. The charge of −1 may not be stable at all, since the state at a charge of 0 may lie lower.", "At a charge of +1, it has 4 Cu at 2.52 to 3.05 Å and 6 Se at 2.57 to 2.95 Å. At a charge of −1, it has 1 P at 2.38 Å, 5 Cu at 2.62 to 2.81 Å and 3 Se at 2.63 to 2.71 Å.", "From its element at 0 K, whatever else that would form, it costs 0.15 eV less.", "Where Cu has a partly filled d or f shell, its levels are less sure, since r²SCAN misplaces such a shell. Not every starting structure settled in the search for a distortion that traps an electron at a charge of +1, so a lower state at a charge of 0 may have been missed.", "These further numbers aren't settled. With a calculated band mass of 0.13 free-electron masses, a hydrogen-like model would bind the electron at a charge of 0 by roughly 0.011 eV."]}, "run_times": {"this_property": ["Our DFT code, r²SCAN single point (16 atoms, 36 k-points): 10 s on 4 vCPUs (AMD EPYC).", "Our DFT code, HSE06 single point with band energies (16 atoms, 54 k-points, bands at 3 k-points): 4.8 min on 16 vCPUs (AMD EPYC).", "Our DFT code, r²SCAN single point with band energies (16 atoms, 64 k-points, bands at 4 k-points): 28 s on 4 vCPUs (AMD EPYC).", "Our DFT code, r²SCAN DFPT permittivity and Born charges with their ground state (16 atoms, 36 k-points): 5.7 min on 16 vCPUs (AMD EPYC).", "Our DFT code, r²SCAN DFPT Γ-point phonons with their ground state (16 atoms, 36 k-points): 51 min on 16 vCPUs (AMD EPYC).", "pydefect, finite-size charge corrections, 9 runs: 2 to 3 s each on 4 vCPUs (AMD EPYC), summing to 19 s.", "Its runs, timed or not, include those on the perfect crystal, and any on an element, but not those behind its hull of competing phases."]}}